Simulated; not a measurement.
{"title": "Si in place of Ga, by its depth in H-covered GaN(000-1)", "sort": "surface segregation", "process": "epitaxy on GaN from the vapour, or its doping, pretreatment or contamination", "equation": "Si (deep) + Ga (shallow) → Si (shallow) + Ga (deep)", "surface": "H-covered GaN(000-1): the face that ends in N. Three top atoms in four bear H.", "series": [{"series": "surface segregation, as the face changes (dopant: Si; its sublattice: cation sites; crystal: GaN; cover: H)", "what_changes": "the face", "here": "(000-1), with one top atom in four uncovered"}, {"series": "surface segregation, as the dopant changes (its sublattice: cation sites; crystal: GaN; face: (000-1); cover: H; with one top atom in four uncovered)", "what_changes": "the dopant", "here": "Si"}], "method": {"slab": "The slab has 10 atomic layers, and was built at the bulk's r²SCAN+rVV10 lattice constants. Its lowest two layers are held, as is the underside's ending of H on three dangling bonds in four and NH₃ on the fourth. The top's reconstruction and cover were chosen, and weren't tested against others. The dopant was relaxed from the lattice's sites, and from those with four neighbours in the lattice also with one bond stretched. No other form, such as an interstitial, was searched for. For this record DFT relaxed all but the 45 held atoms of the slab's 150 (Ga₅₉SiN₆₃H₂₇), in a periodic cell of 11.01 by 11.01 Å at 120° (1.05 nm²) that is 27.5 Å high.", "dft": "Plane-wave PAW DFT in our DFT code, with a cutoff of 510 eV (around which the plane waves fade out), a 2×2 mesh of k-points shifted from Γ by 0.5 and 0.5 of a step, Gaussian smearing of 0.02 eV and a dipole correction. Structures were converged on r²SCAN+rVV10's own forces, to 0.03 eV/Å unless a doubt says otherwise, by our optimiser, in which a learned potential only chooses the next point. Each energy is then a single point with a search for lower electronic states, magnetic ones included. The values in HSE06-D3(BJ), rev-vdW-DF2 and RPBE are such single points on r²SCAN+rVV10's structures, and not those methods' own minima or saddles. RPBE has no dispersion term, so can put a state that dispersion binds, as it does a large adsorbed molecule, far too high.", "search": "Each slab was relaxed by DFT from the built lattice, with no search for rebuilt forms, so a lower form may exist.", "warnings": "The optimiser's points go through the program's interface for dynamics, which can warn of a trajectory's energy whenever the search jumps to an unrelated structure. A real change of electronic state at a given structure shows against its single point, and is then listed as a doubt."}, "known_errors": ["This sort of step missed our check against measurements. Against 6 measured segregation enthalpies on Si(001) and Ge(001), r²SCAN+rVV10 was off by 0.29 eV on average (53% of their mean size), and too low in 4. On the same structures the error was 0.30 eV (53%) in HSE06-D3(BJ), 0.26 eV (47%) in rev-vdW-DF2, 0.28 eV (51%) in RPBE. Of 9 differences over 0.3 eV between those cases, r²SCAN+rVV10 had the right sign in 8, and was off by 0.39 eV (72%) on average. The references are all one laboratory's, from growth that may not have reached equilibrium, and no compound was checked.", "On our structures, mostly of non-metals, VASP's single points repeated 133 of r²SCAN+rVV10's barriers to 0.008 eV on average (1% of their mean size), and 159 reaction energies to 0.012 eV (1%). A finer k-mesh moved such values by under 0.01 eV on average (under 1%), and by 0.17 eV at most.", "Segregation energies can depend more on the k-mesh than that average, where the dopant gives a carrier. A dopant can also give its carrier to the surface's own states, and its energy then needn't have levelled off by the deep reference's layer.", "Energies are electronic ones, extrapolated to no smearing, with no zero-point, thermal or entropy terms and no spin–orbit coupling. They hold for this slab and coverage, and the slab's size wasn't varied for this case."], "doubts": ["This thin slab has an unscreened field from the crystal's polarisation, which a thick film lacks. It shifts a charged dopant's energy with depth, so these values aren't a thick film's.", "Some of these results are doubtful; see the notes after them."], "values": [{"quantity": "segregation energy to the second atomic layer", "definition": "The neutral slab's energy with the Si atom there, less that with it in the sixth atomic layer, so it's negative where the shallower site is favoured. There is one Si atom to 105 Å² of the face, so neither state is the dilute bulk's. Where a layer has several such sites, the lowest counts.", "eV": {"r²SCAN+rVV10": -0.18, "HSE06-D3(BJ)": -0.19, "rev-vdW-DF2": -0.19, "RPBE": -0.17}, "agreement": "The slab's 3 methods with dispersion agree on the sign, and span 0.01 eV, or 6% of r²SCAN+rVV10's value. RPBE, without dispersion, has the same sign as r²SCAN+rVV10."}, {"quantity": "segregation energy to the fourth atomic layer", "definition": "As for the value before, at this site.", "eV": {"r²SCAN+rVV10": -0.01, "HSE06-D3(BJ)": -0.02, "rev-vdW-DF2": -0.03, "RPBE": -0.02}, "agreement": "The slab's 3 methods with dispersion agree on the sign, and span 0.02 eV."}], "notes": ["HSE06-D3(BJ)'s values are less sure, since the program warned of the state “Si in the second atomic layer” and the state “Si in the fourth atomic layer” (density in vacuum).", "In HSE06-D3(BJ) the total moment of 3 of the states doesn't fit the number of electrons, since levels are partly filled over the k-points. A state with a gap may lie lower in that method.", "RPBE's values are less sure, since the program warned of the state “Si in the second atomic layer” (density in vacuum)."], "states": {"about": "All of these are r²SCAN+rVV10's, unless a key names another method. An atom's number is its place in the cell, and a bonded neighbour is any atom within about 1.3 times the sum of the covalent radii, which at a saddle can be a mere contact. A slab's gap and edges are those of the whole thin slab at its k-points, surface states and underside included, so they aren't the material's own. Those points omit Γ, so they can overstate even the slab's gap, and serve only to compare states. The dipole is the whole cell's, and is positive where its positive end is on top.", "each": [{"state": "Si in the second atomic layer", "formula": "Ga₅₉SiN₆₃H₂₇", "forms_relaxed_by_dft": 4, "bonded_neighbours_Å": {"Si15": "N1 1.70, N27 1.76, N3 1.80, N5 1.80"}, "bader_charges_e": {"Si15": 3.15}, "gap_eV": {"r²SCAN+rVV10": 0.0, "HSE06-D3(BJ)": 0.0}, "dipole_e_Å": -0.15, "positions_Å": "N1 1.75 0.14 19.12; N3 -0.74 1.58 19.13; N5 1.75 3.02 19.13; Si15 0.96 1.52 18.54; N27 0.91 1.60 16.78"}, {"state": "Si in the fourth atomic layer", "formula": "Ga₅₉SiN₆₃H₂₇", "forms_relaxed_by_dft": 4, "bonded_neighbours_Å": {"Si41": "N31 1.77, N27 1.77, N53 1.78, N30 1.79"}, "bader_charges_e": {"Si41": 3.13}, "gap_eV": {"r²SCAN+rVV10": 0.0, "HSE06-D3(BJ)": 0.0}, "dipole_e_Å": -0.19, "positions_Å": "N27 0.99 1.73 16.63; N30 3.51 3.18 16.63; N31 0.99 4.62 16.63; Si41 1.82 3.18 16.03; N53 1.84 3.18 14.25"}, {"state": "Si in the sixth atomic layer", "formula": "Ga₅₉SiN₆₃H₂₇", "forms_relaxed_by_dft": 4, "bonded_neighbours_Å": {"Si66": "N53 1.78, N52 1.78, N56 1.78, N78 1.79"}, "bader_charges_e": {"Si66": 3.13}, "gap_eV": {"r²SCAN+rVV10": 0.0, "HSE06-D3(BJ)": 0.0}, "dipole_e_Å": -0.25, "positions_Å": "N52 4.51 1.73 14.03; N53 1.99 3.18 14.03; N56 4.51 4.63 14.03; Si66 3.67 3.18 13.43; N78 3.67 3.18 11.65"}]}, "notes_on_the_results": {"doubts": ["The program warned of the electronic state or energy of the state “Si in the second atomic layer” (density in vacuum)."]}, "run_times": ["r²SCAN+rVV10 relaxation in our DFT code, with the learned potential PET-MAD choosing the steps, 12 runs (150 atoms): 482 to 1,845 s each on 16 vCPUs (AMD EPYC 9755, Intel Xeon, Intel Xeon 6975P-C).", "r²SCAN+rVV10 single point in our DFT code, with a search for lower electronic states, 12 runs (150 atoms): 236 to 559 s each on 16 vCPUs (Intel Xeon).", "rev-vdW-DF2 single point in our DFT code, with a search for lower electronic states, 3 runs (150 atoms): 120 to 352 s each on 16 vCPUs (AMD EPYC, Intel Xeon).", "RPBE single point in our DFT code, with a search for lower electronic states, 3 runs (150 atoms): 169 to 541 s each on 16 vCPUs (AMD EPYC, Intel Xeon).", "HSE06-D3(BJ) single point in our DFT code, with a search for lower electronic states, 3 runs (150 atoms): 641 to 1,259 s each on 32 vCPUs (AMD EPYC, Intel Xeon)."]}